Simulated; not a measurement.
{"formula": "Ca2InGaS5", "space_group": "Cmc2_1", "property": "electric field gradients and quadrupole couplings", "method": {"name": "r²SCAN", "program": "dft", "known_error": "In our tests on 74 crystals, 83 quadrupole couplings of various elements lay typically 10% from the measured ones, and within 25% four times in five, though small ones can be far off."}, "notes": ["The gradients are for atoms at rest. Vzz is the tensor's principal value of largest size. A coupling is the size of eQVzz/h, for the isotope's tabulated quadrupole moment Q (Stone, IAEA, INDC(NDS)-0833, 2021). A site's number counts its element's sites in the structure's order.", "Spin–orbit coupling is left out, which can move the gradients at and beside In. In our tests it moved some heavy elements' by next to nothing, and Bi's in Bi₂Se₃ by over half.", "The remaining notes are on the crystal's structure and ground state.", "The gap in r²SCAN is typically 20 to 30% too narrow, by our tests."], "caution": "Some of these results are doubtful; see the notes after them.", "values": {"sites": {"Ca1": {"Vzz_1e21_V_per_m2": 1.56, "asymmetry": 0.98, "isotope": "43Ca", "quadrupole_coupling_size_MHz": 1.54, "highest_NQR_line_MHz": 0.296}, "Ca2": {"Vzz_1e21_V_per_m2": -1.57, "asymmetry": 0.23, "isotope": "43Ca", "quadrupole_coupling_size_MHz": 1.55, "highest_NQR_line_MHz": 0.33}, "In": {"Vzz_1e21_V_per_m2": 2.82, "asymmetry": 0.42, "isotope": "115In", "quadrupole_coupling_size_MHz": 52.7, "highest_NQR_line_MHz": 8.65}, "Ga": {"Vzz_1e21_V_per_m2": -4.02, "asymmetry": 0.64, "Vzz_axis": "towards a neighbouring S", "isotope": "69Ga", "quadrupole_coupling_size_MHz": 16.6, "highest_NQR_line_MHz": 8.86}, "S1": {"Vzz_1e21_V_per_m2": 8.88, "asymmetry": 0.7, "isotope": "33S", "quadrupole_coupling_size_MHz": 14.9, "highest_NQR_line_MHz": 8.03}, "S2": {"Vzz_1e21_V_per_m2": -6.47, "asymmetry": 0.62, "isotope": "33S", "quadrupole_coupling_size_MHz": 10.9, "highest_NQR_line_MHz": 5.76}, "S3": {"Vzz_1e21_V_per_m2": -2.61, "asymmetry": 0.57, "isotope": "33S", "quadrupole_coupling_size_MHz": 4.38, "highest_NQR_line_MHz": 2.3}, "S4": {"Vzz_1e21_V_per_m2": 6.54, "asymmetry": 0.5, "isotope": "33S", "quadrupole_coupling_size_MHz": 11.0, "highest_NQR_line_MHz": 5.71}, "S5": {"Vzz_1e21_V_per_m2": 8.65, "asymmetry": 0.18, "isotope": "33S", "quadrupole_coupling_size_MHz": 14.5, "highest_NQR_line_MHz": 7.3}}}, "structure": {"cell": {"a": 3.775, "b": 17.378, "c": 11.868}, "sites": [["Ca", "4a", 0, 0.1084, 0], ["Ca", "4a", 0, 0.1234, 0.3584], ["In", "4a", 0, 0.2175, 0.6403], ["Ga", "4a", 0, 0.4418, 0.2315], ["S", "4a", 0, 0.0451, 0.6221], ["S", "4a", 0, 0.2829, 0.9905], ["S", "4a", 0, 0.3153, 0.2895], ["S", "4a", 0, 0.3603, 0.6723], ["S", "4a", 0, 0.5006, 0.3976]], "relaxed_in": "r²SCAN", "starting_structure": "a calculated one from the Alexandria database"}, "ground_state": {"method": "r²SCAN", "program": "dft", "energy_above_hull_meV_per_atom": 37, "magnetic_order": "none"}, "notes_on_the_results": {"notes": ["By Löwdin's projections, Ga's p orbital along the axis of Vzz holds 0.59 electrons, and the two across it 0.57 each on average. These counts move charge from anions to cations, so they compare only between sites with like neighbours, and to about 0.03 electron. In our tests an imbalance of under 0.2 electron followed the gradient poorly.", "Where the asymmetry is near 1, Vzz's sign and axis say little."]}, "run_times": {"this_property": ["r²SCAN single point with electric field gradients (18 atoms, 120 k-points): 22 s on 4 vCPUs (AMD EPYC).", "r²SCAN single point (18 atoms, 120 k-points): 36 s on 4 vCPUs (AMD EPYC).", "Together these used 3.9 vCPU-minutes."]}}